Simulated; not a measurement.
{"material": "amorphous Si₀.₆La₀.₄O₁.₈ on monolayer MoS₂", "family": "amorphous insulators on monolayer channels", "design": {"channel": "MoS2", "host": "Si", "guest": "La", "share": 0.4, "nitrogen": 0}, "what": "one periodic stack of amorphous Si₀.₆La₀.₄O₁.₈ and monolayer MoS₂, with two interfaces", "formula": "La16Mo12H8O76S24Si24", "method": "A stack is periodic, with one perfect trigonal prismatic sheet of 12 formula units between the two faces of a film of the insulator. The film was melted and quenched alone by the learned potential PET-MAD, with every mass set to 25 u, and four hydrogens on each face, which extra anions balance (two H₂O in an oxide). Restraints kept it within 21 Å, the anions apart, and each hydrogen on an anion near its face. That potential, with D3's dispersion, laid the sheet on the film and set the stack's height. Then r²SCAN+rVV10 relaxed its atoms for up to about eight steps at Γ, and r²SCAN at one other k-point lined up the sheet and the film's middle by the potentials at their atoms. The insulator's edges are medians over 6 cells of the glass alone, which PET-MAD quenched and r²SCAN relaxed. They are from PBE0 with 1/ε∞ of exact exchange, in one snapshot of PET-MAD's zero-point and 300 K vibrations. The sheet is cut from the 2H crystal, as r²SCAN+rVV10 relaxes that. Its edges are the free sheet's in HSE06, each moved as spin–orbit coupling moves r²SCAN's. The code is our DFT code, but for the crystal, the spin–orbit shifts and the glass's ε∞, which are VASP's.", "check_against_measurements": {"summary": "This method failed its check, against 20 barriers for holes by photoemission on MoS₂ and WS₂ of one or more layers. A change of insulator was 1.31 eV off (root mean square), where 0.5 was allowed and predicting no change gives 1.28. The values were 1.0 eV off, and the worst, one each of TiO₂ and ZnO, 2.5 eV. Three changes of channel on silica were 0.95 eV off, against 0.57. Six conduction edges by internal photoemission were from 0.4 eV too low to 1.4 eV too high. These figures are from before hydrogen was tethered to the anions in the melt. The channel's gap, which the barrier for electrons subtracts, is unchecked, as are the density, the permittivity and the bonds.", "properties": {}}, "caveats": ["The barriers rest on the dipoles of the film's faces, which the potential and the assumed amount of hydrogen set, and the standard errors leave that out. The potential feels no long-range field, and nothing keeps a film unpolarised. So a stack's barriers are for the film's middle, between faces whose own can differ by 2 eV. An insulator that is grown on a sheet may meet it quite differently, and its screening of the sheet's gap isn't included.", "A stack has a gap if r²SCAN gives it over 0.3 eV at its one k-point. The others are averaged in, and the mean is unsound if they are the majority.", "By our own rule, a cell is partly crystallised if its cations' strongest Bragg peak is over half a perfect crystal's. Glassy ones have 0.15 to 0.4 of it, and some lie between.", "The hybrid's gaps of these glasses can miss those of real films by about 2 eV either way. Silica's is 9.9 eV against a measured 8.9 (Afanas'ev and Stesmans, 2000).", "The quick quench leaves defects in some films, such as molecules of water, or silicon with under four anions."], "against_photoemission": "This very pair wasn't compared. In the check's SiO₂ on monolayer MoS₂, the insulator's conduction edge over the channel's valence edge is 1.41 eV above one group's measured value. In the check's SiO₂ on multilayer MoS₂, the insulator's conduction edge over the channel's valence edge is 0.97 eV above one group's measured value. This design may miss by another amount.", "this_stack": {"electron_barrier_ev": 2.561, "hole_barrier_ev": 2.704, "r2scan_gap_at_one_k_point_ev": 2.09}, "mean_of_all_stacks": {"electron_barrier_ev": 3.335, "hole_barrier_ev": 1.93, "percent_with_a_gap": 100.0}, "partly_crystallised": false, "strongest_bragg_peak_of_the_cations": 0.214, "closest_pair_across_without_hydrogen": {"atoms": "S–O", "angstrom": 2.81}, "hydrogens_on_no_anion": 0, "oxygens_with_two_or_more_hydrogens": 1, "silicons_with_under_four_anions": 0, "quench_ps": 14.1, "structure_from_learned_potential": {"lattice_angstrom": [[11.0, 0.0, 0.0], [-5.5, 9.526, 0.0], [0.0, 0.0, 26.526]], "sites_fractional": [["Mo", 0.1719, 0.6595, 0.0608], ["S", 0.8386, 0.3272, 0.0011], ["S", 0.8383, 0.3258, 0.1182], ["Mo", 0.3384, 0.9933, 0.0604], ["S", 0.0057, 0.6602, 0.0024], ["S", 0.0038, 0.6595, 0.1191], ["Mo", 0.1711, 0.161, 0.0602], ["S", 0.8386, 0.8267, 0.0015], ["S", 0.8376, 0.827, 0.1186], ["Mo", 0.338, 0.4938, 0.0601], ["S", 0.0049, 0.1599, 0.0013], ["S", 0.0043, 0.1604, 0.1186], ["Mo", 0.5057, 0.8267, 0.0606], ["S", 0.1718, 0.4941, 0.0016], ["S", 0.1708, 0.4923, 0.1189], ["Mo", 0.5042, 0.3274, 0.0599], ["S", 0.1714, 0.9945, 0.0023], ["S", 0.1713, 0.9943, 0.1188], ["Mo", 0.671, 0.6603, 0.0599], ["S", 0.3374, 0.3274, 0.0015], ["S", 0.3379, 0.3277, 0.1187], ["Mo", 0.8386, 0.9935, 0.0599], ["S", 0.5045, 0.6606, 0.0016], ["S", 0.5049, 0.6599, 0.1188], ["Mo", 0.6721, 0.16, 0.0596], ["S", 0.3396, 0.8262, 0.0026], ["S", 0.3387, 0.8271, 0.1193], ["Mo", 0.8374, 0.4927, 0.0604], ["S", 0.5042, 0.1599, 0.0014], ["S", 0.5058, 0.1615, 0.1184], ["Mo", 0.0043, 0.8267, 0.0604], ["S", 0.671, 0.4938, 0.0015], ["S", 0.6706, 0.4941, 0.1185], ["Mo", 0.0049, 0.3263, 0.0597], ["S", 0.6714, 0.9925, 0.0014], ["S", 0.6728, 0.9946, 0.1186], ["O", 0.3691, 0.1192, 0.3144], ["La", 0.6151, 0.6002, 0.7911], ["O", 0.5525, 0.5053, 0.3539], ["O", 0.2487, 0.1506, 0.4163], ["Si", 0.8552, 0.8496, 0.3441], ["O", 0.5891, 0.5856, 0.6942], ["O", 0.7708, 0.1165, 0.6195], ["Si", 0.1749, 0.2695, 0.7269], ["O", 0.0082, 0.85, 0.349], ["Si", 0.214, 0.8252, 0.848], ["O", 0.8315, 0.7762, 0.2869], ["O", 0.6652, 0.28, 0.5077], ["La", 0.9745, 0.929, 0.7881], ["O", 0.2994, 0.0969, 0.6553], ["O", 0.5283, 0.8747, 0.6028], ["Si", 0.6069, 0.9999, 0.6414], ["O", 0.733, 0.0299, 0.5278], ["O", 0.2816, 0.8024, 0.2793], ["La", 0.0553, 0.6065, 0.5758], ["O", 0.8316, 0.617, 0.6801], ["O", 0.9412, 0.3317, 0.3373], ["O", 0.0474, 0.6328, 0.7248], ["O", 0.8623, 0.0854, 0.7784], ["O", 0.2979, 0.8438, 0.7263], ["Si", 0.5528, 0.3276, 0.5267], ["O", 0.4864, 0.2338, 0.5775], ["La", 0.4518, 0.9084, 0.5046], ["O", 0.0654, 0.1729, 0.6828], ["Si", 0.5308, 0.1727, 0.3011], ["O", 0.9243, 0.5124, 0.4982], ["O", 0.9885, 0.123, 0.5697], ["O", 0.6287, 0.1622, 0.7825], ["O", 0.4327, 0.475, 0.6144], ["O", 0.3369, 0.3809, 0.7093], ["O", 0.1647, 0.022, 0.5399], ["O", 0.6342, 0.9395, 0.4418], ["O", 0.7984, 0.4409, 0.2121], ["O", 0.1109, 0.3655, 0.7485], ["O", 0.0397, 0.8385, 0.4627], ["O", 0.7782, 0.7969, 0.7363], ["O", 0.0954, 0.2482, 0.2769], ["La", 0.5942, 0.6836, 0.5723], ["O", 0.7365, 0.7534, 0.3859], ["Si", 0.6323, 0.4159, 0.3662], ["O", 0.863, 0.672, 0.8024], ["O", 0.4963, 0.5983, 0.4356], ["Si", 0.7545, 0.7112, 0.6845], ["O", 0.3174, 0.6997, 0.4391], ["Si", 0.9074, 0.5878, 0.8404], ["O", 0.0814, 0.6571, 0.837], ["O", 0.1333, 0.7764, 0.6396], ["La", 0.7833, 0.1262, 0.3753], ["O", 0.9138, 0.0576, 0.4548], ["O", 0.0009, 0.6575, 0.2763], ["O", 0.9379, 0.4505, 0.6504], ["O", 0.8989, 0.3002, 0.5463], ["La", 0.594, 0.9223, 0.7834], ["La", 0.238, 0.6147, 0.7719], ["O", 0.8608, 0.2858, 0.4459], ["O", 0.2293, 0.4415, 0.4735], ["O", 0.8949, 0.0096, 0.3439], ["La", 0.0756, 0.4881, 0.4117], ["O", 0.974, 0.7604, 0.5571], ["O", 0.5796, 0.0746, 0.3317], ["La", 0.8161, 0.6535, 0.4639], ["La", 0.0568, 0.9751, 0.6213], ["O", 0.6375, 0.3391, 0.3145], ["Si", 0.3985, 0.1696, 0.4337], ["O", 0.8506, 0.6074, 0.8945], ["Si", 0.1475, 0.795, 0.6994], ["O", 0.4233, 0.6756, 0.5208], ["Si", 0.1463, 0.6558, 0.2932], ["O", 0.7215, 0.8305, 0.8364], ["O", 0.7991, 0.39, 0.7321], ["O", 0.2149, 0.8064, 0.5275], ["O", 0.6274, 0.4949, 0.5302], ["O", 0.3507, 0.8198, 0.8288], ["O", 0.1939, 0.9401, 0.8163], ["O", 0.1889, 0.1667, 0.7679], ["O", 0.5383, 0.1018, 0.6503], ["La", 0.3493, 0.0903, 0.7497], ["O", 0.5322, 0.2836, 0.4027], ["Si", 0.8316, 0.342, 0.4972], ["O", 0.778, 0.5095, 0.395], ["Si", 0.5598, 0.6452, 0.378], ["Si", 0.8998, 0.5228, 0.6953], ["Si", 0.7004, 0.331, 0.7846], ["O", 0.6526, 0.9824, 0.6981], ["O", 0.1836, 0.3884, 0.3605], ["La", 0.386, 0.8545, 0.361], ["O", 0.4616, 0.6773, 0.7744], ["Si", 0.8539, 0.141, 0.5655], ["O", 0.7393, 0.8063, 0.5003], ["Si", 0.09, 0.3681, 0.309], ["La", 0.1749, 0.1424, 0.3286], ["O", 0.8269, 0.4187, 0.8264], ["Si", 0.458, 0.1867, 0.635], ["Si", 0.3659, 0.5976, 0.4664], ["O", 0.4024, 0.0254, 0.44], ["O", 0.4174, 0.253, 0.489], ["O", 0.1964, 0.841, 0.9075], ["O", 0.5764, 0.3679, 0.7862], ["Si", 0.4644, 0.4389, 0.6683], ["Si", 0.7605, 0.952, 0.4775], ["O", 0.5601, 0.1683, 0.2405], ["O", 0.1379, 0.5113, 0.2753], ["O", 0.5255, 0.3292, 0.6704], ["La", 0.8797, 0.2166, 0.7006], ["O", 0.5018, 0.7301, 0.3487], ["O", 0.0909, 0.9006, 0.716], ["Si", 0.9889, 0.7936, 0.2888], ["O", 0.109, 0.9308, 0.2581], ["O", 0.7895, 0.804, 0.6349], ["O", 0.1465, 0.66, 0.355], ["La", 0.1406, 0.1887, 0.4864], ["Si", 0.1043, 0.8637, 0.5178], ["H", 0.8419, 0.4876, 0.2432], ["H", 0.1943, 0.9242, 0.2547], ["H", 0.7198, 0.3512, 0.2218], ["H", 0.5178, 0.0765, 0.2257], ["H", 0.9017, 0.1578, 0.8038], ["H", 0.8625, 0.5697, 0.9257], ["H", 0.2342, 0.9322, 0.9228], ["H", 0.7207, 0.8308, 0.8727]]}, "structure_after_r2scan": {"lattice_angstrom": [[11.0, 0.0, 0.0], [-5.5, 9.526, 0.0], [0.0, 0.0, 26.526]], "sites_fractional": [["Mo", 0.2248, 0.6345, 0.0684], ["S", 0.8921, 0.3022, 0.0088], ["S", 0.8912, 0.3002, 0.1268], ["Mo", 0.3919, 0.9679, 0.0682], ["S", 0.0574, 0.6339, 0.0104], ["S", 0.0569, 0.6334, 0.1274], ["Mo", 0.2249, 0.1355, 0.0688], ["S", 0.8923, 0.8018, 0.0092], ["S", 0.8902, 0.8008, 0.1271], ["Mo", 0.3913, 0.4681, 0.068], ["S", 0.0588, 0.1348, 0.0094], ["S", 0.0575, 0.1349, 0.1273], ["Mo", 0.558, 0.8014, 0.0678], ["S", 0.2248, 0.4685, 0.0092], ["S", 0.2247, 0.4676, 0.1272], ["Mo", 0.5579, 0.3015, 0.0679], ["S", 0.2249, 0.9693, 0.0104], ["S", 0.2254, 0.9681, 0.1276], ["Mo", 0.7246, 0.6348, 0.0676], ["S", 0.3907, 0.3011, 0.0093], ["S", 0.3922, 0.3024, 0.1273], ["Mo", 0.8918, 0.9681, 0.068], ["S", 0.5577, 0.6346, 0.0088], ["S", 0.5582, 0.635, 0.1267], ["Mo", 0.7256, 0.1348, 0.0672], ["S", 0.3908, 0.801, 0.0092], ["S", 0.3919, 0.8013, 0.1271], ["Mo", 0.8903, 0.4668, 0.0684], ["S", 0.5578, 0.1345, 0.0088], ["S", 0.56, 0.1351, 0.126], ["Mo", 0.0576, 0.8012, 0.0686], ["S", 0.7243, 0.4675, 0.0091], ["S", 0.7239, 0.4688, 0.1265], ["Mo", 0.058, 0.3014, 0.0679], ["S", 0.7252, 0.9674, 0.0087], ["S", 0.7248, 0.9683, 0.1265], ["O", 0.3415, 0.1159, 0.3183], ["La", 0.6033, 0.6083, 0.7904], ["O", 0.5319, 0.5162, 0.3491], ["O", 0.2286, 0.1634, 0.4149], ["Si", 0.8322, 0.8556, 0.3398], ["O", 0.5748, 0.5951, 0.6921], ["O", 0.7532, 0.1247, 0.6177], ["Si", 0.1626, 0.2777, 0.7247], ["O", 0.9848, 0.8549, 0.3446], ["Si", 0.201, 0.8276, 0.8444], ["O", 0.8086, 0.783, 0.2825], ["O", 0.6454, 0.2841, 0.5032], ["La", 0.9624, 0.9376, 0.7876], ["O", 0.2861, 0.1077, 0.6536], ["O", 0.5135, 0.8793, 0.6035], ["Si", 0.5917, 0.0069, 0.6411], ["O", 0.7149, 0.0335, 0.5262], ["O", 0.2607, 0.81, 0.2745], ["La", 0.0327, 0.6127, 0.5731], ["O", 0.8145, 0.6197, 0.6778], ["O", 0.9209, 0.3402, 0.3335], ["O", 0.0335, 0.6419, 0.7218], ["O", 0.8539, 0.0984, 0.778], ["O", 0.2829, 0.8546, 0.7223], ["Si", 0.5357, 0.3338, 0.5242], ["O", 0.4733, 0.2374, 0.575], ["La", 0.4345, 0.9199, 0.5007], ["O", 0.0509, 0.1789, 0.6814], ["Si", 0.5004, 0.1753, 0.2995], ["O", 0.9044, 0.518, 0.4946], ["O", 0.9715, 0.1334, 0.5687], ["O", 0.6134, 0.1706, 0.7814], ["O", 0.419, 0.4867, 0.6117], ["O", 0.3231, 0.3902, 0.7062], ["O", 0.1442, 0.0283, 0.5361], ["O", 0.6189, 0.9507, 0.4389], ["O", 0.8059, 0.4058, 0.2188], ["O", 0.0994, 0.3753, 0.746], ["O", 0.0249, 0.8402, 0.4582], ["O", 0.7692, 0.7996, 0.7358], ["O", 0.0756, 0.2554, 0.2732], ["La", 0.5798, 0.6956, 0.5698], ["O", 0.715, 0.7614, 0.3821], ["Si", 0.6101, 0.4259, 0.3624], ["O", 0.8458, 0.6802, 0.8108], ["O", 0.4761, 0.6063, 0.4317], ["Si", 0.741, 0.7172, 0.6828], ["O", 0.2998, 0.7116, 0.4357], ["Si", 0.9018, 0.5922, 0.8415], ["O", 0.0737, 0.661, 0.8281], ["O", 0.1125, 0.786, 0.637], ["La", 0.761, 0.1339, 0.3712], ["O", 0.8983, 0.066, 0.4529], ["O", 0.9793, 0.6648, 0.2705], ["O", 0.924, 0.4558, 0.6486], ["O", 0.8777, 0.3054, 0.543], ["La", 0.5861, 0.9358, 0.7845], ["La", 0.2299, 0.6251, 0.7659], ["O", 0.8432, 0.2927, 0.4422], ["O", 0.2107, 0.4543, 0.4706], ["O", 0.8736, 0.0161, 0.3403], ["La", 0.0562, 0.4966, 0.4076], ["O", 0.9545, 0.7672, 0.5529], ["O", 0.559, 0.0811, 0.3269], ["La", 0.7981, 0.6615, 0.4596], ["La", 0.042, 0.9843, 0.6185], ["O", 0.6075, 0.3422, 0.3113], ["Si", 0.3791, 0.182, 0.4315], ["O", 0.8879, 0.6113, 0.901], ["Si", 0.1308, 0.8043, 0.6966], ["O", 0.4102, 0.689, 0.5171], ["Si", 0.1251, 0.6634, 0.2883], ["O", 0.7111, 0.8428, 0.8356], ["O", 0.7892, 0.3984, 0.7314], ["O", 0.1982, 0.8153, 0.5257], ["O", 0.6118, 0.5014, 0.5281], ["O", 0.343, 0.8332, 0.8259], ["O", 0.1792, 0.9463, 0.8164], ["O", 0.1787, 0.1767, 0.766], ["O", 0.5225, 0.1087, 0.65], ["La", 0.3358, 0.0972, 0.7473], ["O", 0.5128, 0.2998, 0.4015], ["Si", 0.8125, 0.3476, 0.4935], ["O", 0.7585, 0.5198, 0.3896], ["Si", 0.5383, 0.6547, 0.3741], ["Si", 0.8859, 0.5288, 0.6932], ["Si", 0.6871, 0.3396, 0.7831], ["O", 0.6408, 0.9929, 0.6977], ["O", 0.1627, 0.3959, 0.3563], ["La", 0.3608, 0.8634, 0.3577], ["O", 0.4538, 0.6908, 0.773], ["Si", 0.8349, 0.1479, 0.5635], ["O", 0.7223, 0.8136, 0.4967], ["Si", 0.0687, 0.3756, 0.3047], ["La", 0.1492, 0.1484, 0.3271], ["O", 0.8092, 0.4245, 0.8264], ["Si", 0.445, 0.1953, 0.6331], ["Si", 0.3486, 0.6096, 0.4631], ["O", 0.3852, 0.0385, 0.437], ["O", 0.3972, 0.261, 0.4877], ["O", 0.1683, 0.8199, 0.9046], ["O", 0.5646, 0.3789, 0.7827], ["Si", 0.4513, 0.4492, 0.6654], ["Si", 0.744, 0.9604, 0.4745], ["O", 0.5107, 0.1686, 0.2379], ["O", 0.1182, 0.5191, 0.2711], ["O", 0.5136, 0.3402, 0.6669], ["La", 0.8679, 0.2254, 0.6985], ["O", 0.48, 0.7403, 0.3454], ["O", 0.0753, 0.9094, 0.7148], ["Si", 0.9657, 0.7995, 0.2843], ["O", 0.0853, 0.9387, 0.254], ["O", 0.7778, 0.8124, 0.6338], ["O", 0.1223, 0.6675, 0.3501], ["La", 0.1231, 0.2019, 0.4854], ["Si", 0.0859, 0.8699, 0.5141], ["H", 0.8399, 0.4811, 0.2431], ["H", 0.1713, 0.9341, 0.2502], ["H", 0.7107, 0.342, 0.2291], ["H", 0.4797, 0.0767, 0.2243], ["H", 0.8985, 0.1736, 0.8023], ["H", 0.9675, 0.6341, 0.9226], ["H", 0.226, 0.902, 0.9247], ["H", 0.7134, 0.8447, 0.872]]}, "definitions": "The barrier for holes is the channel's valence edge less the insulator's, and that for electrons is the insulator's conduction edge less the channel's. By our own rule, the glass's valence edge passes over one filled level for every 20 anions, which in oxides usually puts it 0.2 to 0.7 eV under the highest, and with nitrogen can put it further. Its conduction edge passes over up to as many empty levels that are spread over fewer than ten atoms.", "run_times": ["r²SCAN and HSE06 on the channel in our DFT code, 2 runs (3 to 12 atoms): 8 to 30 s each on 16 vCPUs (AMD EPYC, Intel Xeon).", "melt, quench and vibrations of the glass with PET-MAD, 6 runs (112 atoms): 1,949 to 2,708 s each on 4 vCPUs (AMD EPYC).", "r²SCAN relaxation of the glass in our DFT code, 6 runs (112 atoms): 209 to 543 s each on 16 vCPUs (AMD EPYC).", "levels of the glass in our DFT code, once with HSE06 and twice with dielectric-dependent PBE0, 6 runs (112 atoms): 307 to 638 s each on 16 vCPUs (AMD EPYC).", "melt and quench of the film with PET-MAD, 16 runs (124 atoms): 899 to 2,274 s each on 4 vCPUs (AMD EPYC, Intel Xeon).", "relaxation of the sheet on the film with PET-MAD and D3, 16 runs (160 atoms): 466 to 1,308 s each on 4 vCPUs (AMD EPYC).", "r²SCAN+rVV10 relaxation of the stack in our DFT code, 16 runs (160 atoms): 60 to 204 s each on 16 vCPUs (AMD EPYC, Intel Xeon)."]}